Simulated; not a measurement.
{"step": "Rh(C2H4)2(acac)* → Rh(C2H4)2* + acac*", "covered_by": "Si*, 8 in the cell, or 4.5 a nm²", "abbreviations": {"acac": "acetylacetonate, C5H7O2"}, "face": "Rh(211)", "about": "Part of a network of reactions for the thermal atomic layer deposition of Rh on itself. The slab was cut from the crystal at rev-vdW-DF2's lattice (a = 3.811 Å), and is 8.4 Å thick, with its lowest 50% of atoms held. It has (111) terraces three atoms wide, between (100) steps. In rev-vdW-DF2's tests of this slab with Cl, CO and an adatom, a finer k-mesh than the energies' moved an energy of adsorption by up to 0.02 eV (1.3%), a wider cell (where the site was the same) by 0.006 eV (0.4%), and more held layers by 0.03 eV (1.7%), where the percentages are of those energies' mean size. The clean slab has no moment in rev-vdW-DF2, but r²SCAN+rVV10 has a magnetic state that is 2 meV an atom lower, which isn't used.", "method": "Plane-wave PAW DFT in our DFT code. rev-vdW-DF2 made the structures and vibrations, from starts that learned potentials proposed, and r²SCAN+rVV10, optB88-vdW and RPBE are single points on those structures. optB88-vdW is close kin to rev-vdW-DF2, so their agreement shows little. RPBE has no dispersion, so it binds large fragments too weakly, to the slab and to each other. A star marks what is adsorbed. Energies are electronic, with no zero-point energy unless they say so. PET-MAD ran with D3 dispersion. The slab is Rh120, with its lowest 60 atoms held, in a cell of 1.78 nm² by 27.5 Å, with a dipole correction. Its k-mesh is 2×2 shifted for structures and 2×2 shifted for energies, which are extrapolated from a Gaussian smearing of 0.2 eV. Each energy had a search for lower electronic states. rev-vdW-DF2's also tested for a magnet, and the other methods have spin only where it found one. In a bond or a structure the slab's atoms are marked (s) and the layer's (l), and z is from the slab's highest atom under the layer alone. Atoms count as bonded within 1.22 times the sum of their covalent radii plus 0.1 Å, and hollows of different stacking aren't told apart. Wavenumbers are with the slab held still, so by the reduced mass the stretch of a bond to one of its atoms is too low, by up to about half where that atom is much the lighter. The layer is held still too, so the stretch of a heavy atom's bond to one of its light atoms can be several times too low. The layer serves as the surface. Its atoms stay near their places in the lowest arrangement found in which all touch the slab, and none of the slab's moves by over about 1.8 Å. Each energy is taken against that layer alone. Whatever the equation names is added to the whole layer. Whether such a layer would form, or last at a process's temperature, isn't tested here. Each reactant and product is at its lowest found, in a cell of its own with the whole layer.", "the_layer_alone_in_rev-vdW-DF2": {"copies_by_their_bonds": {"Si to 5 Rh": 8}, "contacts_of_bonding_length_between_copies": {"Si–Si": 6}}, "search": "The learned potential PET-MAD began 32 scans, and refined the lowest. DFT tried 2 of its lowest paths, and a lower one may exist. Moves between sites are taken to be faster than the step.", "known_errors": ["Against 15 barriers of small molecules on Ru, Rh, Ir and NiAl, derived from measurements (three are those of functionals that match molecular beams, one of them RPBE), the mean absolute error was 0.41 eV (46% of the mean size) in rev-vdW-DF2, 0.50 (55%) in r²SCAN+rVV10, 0.35 (39%) in optB88-vdW and 0.16 (18%) in RPBE. On average rev-vdW-DF2 put the 7 from the gas 0.56 eV (77%) too low, the 5 splittings on the surface 0.29 eV (31%) too low and the 3 recombinations 0.28 eV (22%) too high. In rev-vdW-DF2, 29 differences between them of over 0.2 eV (0.87 on average) were 58% off, and 86% had the right sign. So rev-vdW-DF2 missed our pass mark (0.2 eV and 25%, with differences under 50% off and 85% right in sign). RPBE met it. Trends between faces are barely tested. No measured case had a halogen, a precursor or a large ligand, or was on Mo or a silicide.", "In all 26 whole reactions that were checked against tabulated enthalpies (of metal halides, carbonyls and RuO₄), all four methods put the way from the gaseous precursor to the film too far uphill, by a mean 1.6 to 1.9 eV a molecule (47% to 57% of the mean size). Their spread doesn't show this error, and how it's shared among the steps is unknown.", "That check is of clean faces. Among spectators only two values were checked, water's binding among O on Ru and CO's barrier to burning among O on Rh (with 0.44 of a layer, against the measured 0.5), and the mean absolute error was 0.18 eV (20% of the mean size) in rev-vdW-DF2, 0.33 (37%) in r²SCAN+rVV10, 0.18 (21%) in optB88-vdW and 0.27 (30%) in RPBE. These are too few for a pass.", "A lower arrangement may exist. A fragment that is no step's reactant has seldom had such a start.", "Of 161 random states and tops on covered faces, a search twice as long from another seed found one lower by over 0.1 eV for 29 (18%), by 1.12 eV at most, and only a higher one for 25. It found one for 1 of the 2 that had none.", "In 14 random cases with no spin in the narrower cells, VASP's r²SCAN+rVV10 gave the saddles' heights over their two ends within 0.008 eV of this program's on average (1.0% of their mean size), and 0.04 eV at worst."], "outcome": "The top is a saddle that was converged on DFT's forces, with a negative curvature along its mode. DFT relaxations from its two sides gave the structures before and after it. Those could stop at 0.05 eV/Å, so either may be a shelf and no true minimum.", "top_above_the_reactants_eV": {"covered": {"rev-vdW-DF2": 0.51, "r²SCAN+rVV10": 0.67, "optB88-vdW": 0.5, "RPBE": 0.16, "range": "0.51 eV, 111% of their mean size (0.17 eV without RPBE)"}, "clean": {"rev-vdW-DF2": 0.44, "r²SCAN+rVV10": 0.53, "optB88-vdW": 0.37, "RPBE": 0.17}}, "top_above_the_free_molecule_eV": {"covered": {"rev-vdW-DF2": -2.42, "r²SCAN+rVV10": -3.1, "optB88-vdW": -2.4, "RPBE": 0.25, "range": "3.35 eV, 164% of their mean size (0.70 eV without RPBE)", "signs": "differ, but only by RPBE's"}, "clean": {"rev-vdW-DF2": -2.32, "r²SCAN+rVV10": -2.85, "optB88-vdW": -2.39, "RPBE": 0.13}}, "rise_of_the_top_from_the_clean_face_eV": {"rev-vdW-DF2": -0.09, "r²SCAN+rVV10": -0.25, "optB88-vdW": -0.01, "RPBE": 0.11, "range": "0.36 eV, 313% of their mean size (0.24 eV without RPBE)", "signs": "differ, but only by RPBE's"}, "rates": {"about": "By transition-state theory, at kT/h over the highest in free energy of the top and the two sides, with no tunnelling, diffusion or count of equivalent paths. Where two fragments meet, a constant is per site, and is to be multiplied by both coverages. The adsorbate's atoms vibrate harmonically on a rigid slab, with imaginary modes and those under 50 cm⁻¹ raised to that, which understates the entropy of what is loosely bound. They leave out the layer's own vibrations and the entropy of its arrangements. The products apart have no energy here, so no rise to them is counted.", "°C": [200, 300, 400], "forward": {"rev-vdW-DF2_zero_point_change_to_the_top_eV": -0.07, "rev-vdW-DF2_prefactor_over_the_top_at_300_°C_per_s": "6.9e+13", "log10_rate_constant_per_s": {"rev-vdW-DF2": [9.1, 10.0, 10.6], "r²SCAN+rVV10": [7.4, 8.6, 9.4], "optB88-vdW": [9.2, 10.0, 10.7], "RPBE": [12.8, 13.1, 13.1], "range": [5.4, 4.5, 3.7], "range_without_RPBE": [1.8, 1.4, 1.3]}}, "from_the_gas": {"about": "Of an ideal gas that is trapped at every collision, and then either leaves or takes this step, on 15 sites a nm².", "collisions_per_site_and_s_at_10_Pa": [5000.0, 4600.0, 4200.0], "log10_chance_per_collision": {"rev-vdW-DF2": [0.0, 0.0, 0.0], "r²SCAN+rVV10": [0.0, 0.0, 0.0], "optB88-vdW": [0.0, 0.0, 0.0], "RPBE": [-9.3, -8.9, -8.7], "range": [9.3, 8.9, 8.7], "range_without_RPBE": [0.0, 0.0, 0.0]}}}, "in_rev-vdW-DF2": {"apart": {"Rh(C2H4)2(acac)*": "Rh to 1 Si; C to 1 Si; C to 1 Rh (×3); O to 1 Si; O to 1 Rh"}, "along_the_path": {"before": {"eV_against_the_top_on_the_structures_mesh": -0.37, "parting_Rh1–O19_Å": 2.26, "bonded": "Rh to 3 Rh; C to 1 Si (×2); C to 1 Rh (×2); O to 1 Rh; O to 1 Si"}, "top": {"eV_against_the_top_on_the_structures_mesh": 0.0, "parting_Rh1–O19_Å": 3.21, "bonded": "Rh to 3 Rh; C to 1 Si (×2); C to 1 Rh (×2); O to 1 Rh; O to 1 Si"}, "after": {"eV_against_the_top_on_the_structures_mesh": -0.22, "parting_Rh1–O19_Å": 3.99, "bonded": "Rh to 3 Rh; C to 1 Si (×2); C to 1 Rh (×2); O to 1 Rh; O to 1 Si"}}, "at_the_top": {"bonds_to_the_slab_Å": {"Rh1–Rh(s)": [2.62, 2.67, 2.79], "C8–Si(l)": [1.9], "C18–Rh(s)": [2.33], "O19–Rh(s)": [2.15], "C20–Rh(s)": [2.13], "C22–Si(l)": [1.96], "O27–Si(l)": [1.69]}, "own_bonds_Å": {"Rh1–C2": 2.13, "Rh1–C5": 2.13, "C2–C5": 1.41, "Rh1–C11": 2.04, "C8–C11": 1.52, "C14–C18": 1.52, "C18–O19": 1.29, "C18–C20": 1.48, "C20–C22": 1.53, "C22–C23": 1.52, "C22–O27": 1.46}, "bader_charge_e": -2.15, "bader_charges_e": {"Rh1": 0.3, "C2": -0.08, "C5": -0.11, "C8": -0.67, "C11": -0.07, "C14": 0.0, "C18": 0.7, "O19": -1.06, "C20": -0.1, "C22": -0.13, "C23": 0.03, "O27": -1.28}, "work_function_eV": {"the_layer_alone": 5.2, "with_it": 4.51}, "wavenumbers_cm-1": "33i 57 64 99 105 109 117 131 131 142 160 180 183 191 215 243 255 287 289 357 380 408 444 467 470 484 508 597 600 615 635 695 699 755 789 830 878 900 902 932 936 948 964 968 970 995 1022 1072 1109 1118 1146 1174 1180 1209 1309 1334 1347 1354 1379 1384 1407 1413 1421 1425 1432 1482 2796 2848 2896 2924 2929 2934 2939 2953 2994 3010 3014 3014 3036 3081 3102", "structure_Å": "Rh1 0.00 0.00 1.77; C2 1.34 -0.18 3.41; H3 2.25 0.39 3.17; H4 1.51 -1.23 3.66; C5 0.18 0.50 3.83; H6 -0.58 -0.02 4.41; H7 0.16 1.59 3.89; C8 -2.43 -1.34 2.20; H9 -2.62 -0.43 2.79; H10 -3.04 -2.14 2.68; C11 -0.96 -1.74 2.20; H12 -0.61 -2.07 3.19; H13 -0.74 -2.55 1.47; C14 0.10 5.42 2.89; H15 -0.33 5.30 3.91; H16 -0.11 6.46 2.57; H17 1.19 5.26 2.95; C18 -0.55 4.40 1.99; O19 -0.05 3.21 1.95; C20 -1.93 4.68 1.50; H21 -2.20 5.71 1.79; C22 -3.12 3.80 1.86; C23 -3.61 4.00 3.29; H24 -2.86 3.63 4.01; H25 -4.55 3.44 3.45; H26 -3.81 5.06 3.49; O27 -2.90 2.36 1.68; Rh(s) -0.67 -0.47 -0.78; Rh(s) 1.32 1.32 -0.07; Rh(s) 1.80 -1.30 0.08; Si(l) -3.18 -1.16 0.46; Rh(s) 0.68 3.94 0.07; Rh(s) -1.78 4.82 -0.62; Si(l) -4.34 4.30 0.41; Si(l) -3.80 1.69 0.42"}}, "notes": ["Rh(C2H4)2(acac)* is bound differently on the clean face (Rh to 2 Rh; C to 1 Rh (×3); H to 1 Rh; O to 1 Rh (×2)), so the two faces' values are of unlike states.", "The two faces' tops are bound in unlike ways, so their difference includes a change of path."], "run_times": ["a search for a fragment's layers with the learned potential PET-MAD (162 atoms): 6,352 s on 16 vCPUs (Intel Xeon).", "anneals by molecular dynamics, and relaxations with a learned potential, and not DFT (128 atoms): 90 s on one shared H100.", "relaxations with a learned potential, and not DFT (128 atoms): 1 s on one shared H100.", "rev-vdW-DF2 relaxation of a slab in our DFT code, 4 runs (128 atoms): 144 to 336 s each on 16 vCPUs (AMD EPYC, Intel Xeon).", "rev-vdW-DF2 single point on a slab in our DFT code, with a search for lower electronic states, 4 runs (128 to 155 atoms): 108 to 1,602 s each on 16 vCPUs (AMD EPYC, Intel Xeon).", "a search for a fragment's poses with the learned potential PET-MAD (155 atoms): 3,264 s on 16 vCPUs (AMD EPYC).", "a search for a step's saddles with the learned potential PET-MAD (155 atoms): 3,471 s on 16 vCPUs (AMD EPYC).", "rev-vdW-DF2 search for a saddle and its ends in our DFT code, with the learned potential PET-MAD choosing the steps (155 atoms): 3,852 s on 16 vCPUs (Intel Xeon).", "r²SCAN+rVV10 single point on a slab in our DFT code, with a search for lower electronic states, 2 runs (128 to 155 atoms): 305 to 447 s each on 16 vCPUs (AMD EPYC).", "optB88-vdW single point on a slab in our DFT code, with a search for lower electronic states, 2 runs (128 to 155 atoms): 127 to 135 s each on 16 vCPUs (AMD EPYC).", "RPBE single point on a slab in our DFT code, with a search for lower electronic states, 2 runs (128 to 155 atoms): 101 to 199 s each on 16 vCPUs (AMD EPYC, Intel Xeon).", "rev-vdW-DF2 force constants of an adsorbate by finite differences in our DFT code, 5 runs (155 atoms): 1,928 to 4,853 s each on 16 vCPUs (AMD EPYC, Intel Xeon)."]}